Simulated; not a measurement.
{"formula": "Cs2SbF8", "space_group": "C2/m", "property": "magnetic ordering temperature, exchange couplings and magnons", "method": {"name": "r²SCAN linear response, with a classical Monte Carlo", "program": "The DFT code and UppASD 6.0.2", "known_error": "Our tests had too few crystals with such spins to give its error."}, "notes": ["These values belong to the calculated collinear order, which may well not be the real one, and another order would have others.", "The spins are turned slightly, with all the electrons free to relax, and the energy is mapped on E = −Σ J e·e over pairs of unit vectors, so a positive J favours parallel spins.", "The response is on a k-mesh of 75 points, with 122 empty bands and a smearing of 0.05 eV.", "The Curie–Weiss temperature is much rougher than an ordering temperature, and can have the wrong sign where couplings compete.", "With the same couplings, quantum spins S would have mean-field and Curie–Weiss temperatures (S + 1)/S times as large as these classical ones.", "An element's sites are numbered as they come in the structure.", "The values leave out spin–orbit coupling.", "The remaining notes are on the crystal's structure and ground state.", "Where the moments lie on non-metals, the gap in r²SCAN can be far narrower than a hybrid functional's.", "r²SCAN can choose the wrong magnetic order, or give one to a crystal that really has none."], "caution": "Some of these results are doubtful; see the notes after them.", "values": {"curie_temperature_K": null}, "structure": {"cell": {"a": 12.266, "b": 8.682, "c": 5.252, "beta": 112.59}, "sites": [["Cs", "4i", 0.3258, 0, 0.7088], ["Sb", "2a", 0, 0, 0], ["F", "4i", 0.0921, 0, 0.7833], ["F", "4i", 0.4388, 0, 0.3109], ["F", "8j", 0.1012, 0.1538, 0.2277]], "relaxed_in": "r²SCAN", "starting_structure": "a calculated one from the Alexandria database"}, "ground_state": {"method": "r²SCAN", "program": "dft", "energy_above_hull_meV_per_atom": 44, "magnetic_order": "ferromagnetic", "kind_of_order_is_decided_in_this_method": false}, "notes_on_the_results": {"notes": ["None of the figures below is given as a value, since its spins lie on molecules or small clusters, whose atoms turn together, and the model takes each atom for a spin of its own.", "In this calculation it is an insulator. Its spins are F2 0.50 μB, with what they induce around them.", "The chief couplings in meV, each with the first atom's number of such neighbours: F2–F2 +348.0 (1 at 1.98 Å), −0.5 (1 at 4.08 Å), +0.32 (2 at 5.25 Å).", "All of one atom's couplings add up to: F2 +348 meV. The model fades them out between 7 and 14 Å, and each sum is of the faded ones, though the chief couplings are given whole.", "This order isn't quite stable in the model, but cooling it in UppASD finds nothing that is lower by a thousandth of its energy.", "In a classical Monte Carlo (UppASD) it is disordered even at a twenty-fifth of the 1350 K of mean field, so no ordering temperature or magnons are given. Its couplings of over a twentieth of the strongest join the spins only into small groups. The Curie–Weiss temperature is +1350 K for these classical spins.", "The remaining notes are on the crystal's structure and ground state.", "The magnetic order is undecided, since the lowest states are too close to rank with confidence."]}, "run_times": {"this_property": ["r²SCAN single point (11 atoms, 72 k-points, spin-polarised, light settings): 24 s on 4 vCPUs (Intel Xeon).", "r²SCAN single point with exchange couplings (11 atoms, 75 k-points, spin-polarised): 3.3 min on 16 vCPUs (Intel Xeon).", "UppASD, classical Heisenberg Monte Carlo temperature scan with the model's ground state and spin waves (2 spins and 79 couplings per cell, supercells of some thousands of spins): 6 s on 16 vCPUs (Intel Xeon).", "Together these used 55 vCPU-minutes."]}}